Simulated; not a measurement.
{"formula": "CaZn2N2", "space_group": "P-3m1", "property": "relaxed structure and ground state", "method": {"name": "OFR2", "program": "VASP 6.6.1", "in_general": "The crystal is relaxed with density functional theory in VASP, a plane-wave PAW code, using OFR2, a meta-GGA functional that takes the density's Laplacian in place of the orbitals' kinetic energy, with spin. DFT starts from a learned potential's guess (PET-MAD or PET-OMat) where that lies near the starting structure, and from the starting structure too where the guess goes far. A few collinear magnetic orders are tried wherever a moment survives, and the relaxation keeps the starting symmetry unless such an order lowers it. All this is at 0 K, for perfectly ordered crystals, without zero-point energy, spin–orbit coupling, a Hubbard U or long-range dispersion forces. VASP gives the energies, forces and stresses, and our own optimiser moves the atoms and the cell, with the stress corrected for the finite cutoff. In our tests 14 of 17 magnets with up to four atoms gave a result, for 4 to 38 core-hours each, and most larger ones hadn't after three hours on 16 CPUs. Its stress missed its energy's slope by enough to move the volumes of elemental H, Mn and Fe by 4 to 5%, and its forces on Zr were noisy by up to 0.08 eV/Å. Two elements that it doesn't take here converged in it to energies that seem too low by over 0.1 eV per atom, and a compound could do the same.", "caveats": ["In our tests this functional took one or more elements, which it isn't run on, to energies that seem too low by over 0.1 eV per atom. A compound could do the same."]}, "values": {"volume_Å3_per_atom": 12.11, "density_g_per_cm3": 5.45, "formation_energy_eV_per_atom": -0.529, "band_gap_eV": 0.79, "least_direct_gap_eV": 0.79, "magnetic_order": "none"}, "structure": {"cell": {"a": 3.429, "c": 5.946}, "sites": [["Ca", "1a", 0, 0, 0], ["Zn", "2d", "1/3", "2/3", 0.3616], ["N", "2d", "1/3", "2/3", 0.7404]], "relaxed_in": "OFR2", "starting_structure": "a calculated one from the Materials Project", "before_relaxation": {"space_group": "P-3m1", "cell": {"a": 3.446, "c": 5.99}, "sites": [["Ca", "1a", 0, 0, 0], ["Zn", "2d", "1/3", "2/3", 0.362], ["N", "2d", "1/3", "2/3", 0.7384]]}}, "notes_on_the_results": {"notes": ["Relaxed CaZn₂N₂: space group P-3m1, 5 atoms in the primitive cell, 12.11 Å³ per atom, 5.45 g/cm³", "Neighbours: Ca has 6 N at 2.51 Å and 6 Zn at 2.92 Å [CaN₆ octahedron, angles 86 to 94°]. Zn has 4 N (3 at 2.07 and 1 at 2.25 Å), 3 Zn at 2.57 Å and 3 Ca at 2.92 Å [ZnN₄ tetrahedron]. N has 4 Zn (3 at 2.07 and 1 at 2.25 Å) and 3 Ca at 2.51 Å. The shortest Ca–Ca distance is 3.43 Å.", "Formation energy: −0.529 eV per atom, from fcc Ca (space group Fm-3m), hcp Zn (space group P6_3/mmc) and N₂ molecules.", "Magnetism: no moments survive from a start with parallel spins.", "Band gap (OFR2): 0.79 eV, direct, at Γ."]}, "run_times": {"this_calculation": ["VASP, OFR2 single point, 3 runs (5 atoms): from 47 s (81 k-points, spin-polarised, light settings) to 71 s (576 k-points) on 4 vCPUs (AMD EPYC), summing to 2.9 min.", "The learned potential PET-OMat, finite-difference Hessian to precondition DFT's relaxation (5 atoms): 8 s on 4 vCPUs (Intel Xeon).", "VASP, OFR2 relaxation (5 atoms, 196 k-points, 3 steps): 4.0 min on 4 vCPUs (AMD EPYC).", "VASP, OFR2 single point with band energies (5 atoms, 375 k-points, bands at 241 k-points): 2.1 min on 4 vCPUs (AMD EPYC).", "Together these used 37 vCPU-minutes."]}}